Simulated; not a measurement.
{"formula": "NbNi12Sb3", "space_group": "P4/mmm", "property": "electric field gradients and quadrupole couplings", "method": {"name": "r²SCAN", "program": "our DFT code", "known_error": "In our tests on 74 crystals, none a known magnet or with a U, 83 quadrupole couplings lay typically 10% from the measured ones, but small ones can be far off, and in four salts with nearly degenerate d orbitals Fe's Mössbauer splittings were mostly 1.6 to 3 times too large."}, "notes": ["The gradients are for atoms at rest. Vzz is the tensor's principal value of largest size. A coupling is the size of eQVzz/h, for the isotope's tabulated quadrupole moment Q (Stone, IAEA, INDC(NDS)-0833, 2021). A site's number counts its element's sites in the structure's order.", "Spin–orbit coupling is left out, which can move the gradients at and beside Sb. In our tests it moved some heavy elements' by next to nothing, and Bi's in Bi₂Se₃ by over half.", "The gradients are those of the magnetic state, whose order, uneven filling of the orbitals or slight distortion can give a site a gradient or an asymmetry that the structure's symmetry forbids. Where it makes a site's atoms differ, the largest is given. An NQR line leaves out the hyperfine field of that order, which would split it."], "caution": "Some of these results are doubtful; see the notes after them.", "structure": {"cell": {"a": 3.68, "c": 14.738}, "sites": [["Nb", "1a", 0, 0, 0], ["Ni", "1c", 0.5, 0.5, 0], ["Ni", "1d", 0.5, 0.5, 0.5], ["Ni", "2h", 0.5, 0.5, 0.247], ["Ni", "4i", 0, 0.5, 0.1196], ["Ni", "4i", 0, 0.5, 0.3739], ["Sb", "1b", 0, 0, 0.5], ["Sb", "2g", 0, 0, 0.2491]], "relaxed_in": "r²SCAN", "starting_structure": "a calculated one from the Alexandria database"}, "values": {"sites": {"Nb": {"Vzz_1e21_V_per_m2": 2.75, "asymmetry": 0.0, "isotope": "93Nb", "quadrupole_coupling_size_MHz": 21.2, "highest_NQR_line_MHz": 3.54}, "Ni1": {"Vzz_1e21_V_per_m2": -4.33, "asymmetry": 0.0, "isotope": "61Ni", "quadrupole_coupling_size_MHz": 17.0, "highest_NQR_line_MHz": 8.48}, "Ni2": {"Vzz_1e21_V_per_m2": -5.72, "asymmetry": 0.0, "isotope": "61Ni", "quadrupole_coupling_size_MHz": 22.4, "highest_NQR_line_MHz": 11.2}, "Ni3": {"Vzz_1e21_V_per_m2": -4.85, "asymmetry": 0.0, "isotope": "61Ni", "quadrupole_coupling_size_MHz": 19.0, "highest_NQR_line_MHz": 9.5}, "Ni4": {"Vzz_1e21_V_per_m2": -4.05, "asymmetry": 0.38, "isotope": "61Ni", "quadrupole_coupling_size_MHz": 15.9, "highest_NQR_line_MHz": 8.12}, "Ni5": {"Vzz_1e21_V_per_m2": -5.37, "asymmetry": 0.01, "isotope": "61Ni", "quadrupole_coupling_size_MHz": 21.0, "highest_NQR_line_MHz": 10.5}, "Sb1": {"Vzz_1e21_V_per_m2": 0.93, "asymmetry": 0.0, "Vzz_axis": "along c", "isotope": "121Sb", "quadrupole_coupling_size_MHz": 12.1, "highest_NQR_line_MHz": 3.64}, "Sb2": {"Vzz_1e21_V_per_m2": 1.83, "asymmetry": 0.0, "Vzz_axis": "along c", "isotope": "121Sb", "quadrupole_coupling_size_MHz": 24.0, "highest_NQR_line_MHz": 7.21}}}, "ground_state": {"method": "r²SCAN", "program": "our DFT code", "energy_above_hull_meV_per_atom": 38, "magnetic_order": "antiferromagnetic", "kind_of_order_is_decided_in_this_method": false}, "notes_on_the_results": {"notes": ["By Löwdin's projections, Sb1's p orbital along the axis of Vzz holds 1.21 electrons, and the two across it 1.21 each on average; Sb2's p orbital along the axis of Vzz holds 1.23 electrons, and the two across it 1.23 each on average. These counts move charge from anions to cations, so they compare only between sites with like neighbours, and to about 0.03 electron. In our tests an imbalance of under 0.2 electron followed the gradient poorly.", "The gradient at Ni1, Ni2, Ni3, Ni4 and Ni5 is less sure than the known error says. In our repeats of gradients over 0.3 × 10²¹ V/m² that passed our other checks, our DFT code's and VASP's sizes differed by over a quarter at 17 of 48 sites of Ni and 12 of 44 of Ir, against 4% of all others.", "At Nb, Ni1, Ni2, Ni3, Ni4 and Ni5, a coarser mesh of k-points may change the gradient by up to a quarter, or by 0.04 × 10²¹ V/m² where it is small.", "The remaining notes are on the crystal's structure and ground state.", "The magnetic order is undecided, since the lowest states are too close to rank with confidence. DFT often gives a metal weak moments that the real one lacks, so this one's may not be real."]}, "run_times": {"this_property": ["Our DFT code, r²SCAN single point with electric field gradients, 2 runs (32 atoms, spin-polarised): 47 s (128 k-points) and 4.1 min (242 k-points) on 16 vCPUs.", "Our DFT code, r²SCAN single point (32 atoms, 648 k-points, spin-polarised): 12 min on 16 vCPUs (Intel Xeon).", "Together these used 4.5 vCPU-hours."]}}